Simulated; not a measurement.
{"formula": "Hf2Ti3Sn", "space_group": "Fmmm", "property": "electric field gradients and quadrupole couplings", "method": {"name": "r²SCAN", "program": "dft", "known_error": "In our tests on 74 crystals, none a known magnet or with a U, 83 quadrupole couplings lay typically 10% from the measured ones, but small ones can be far off, and in four salts with nearly degenerate d orbitals Fe's Mössbauer splittings were mostly 1.6 to 3 times too large."}, "notes": ["The gradients are for atoms at rest. Vzz is the tensor's principal value of largest size. A coupling is the size of eQVzz/h, for the isotope's tabulated quadrupole moment Q (Stone, IAEA, INDC(NDS)-0833, 2021). A site's number counts its element's sites in the structure's order.", "Spin–orbit coupling is left out, which can move the gradients at and beside Hf and Sn. In our tests it moved some heavy elements' by next to nothing, and Bi's in Bi₂Se₃ by over half.", "The gradients are those of the magnetic state, whose order, uneven filling of the orbitals or slight distortion can give a site a gradient or an asymmetry that the structure's symmetry forbids. Where it makes a site's atoms differ, the largest is given. An NQR line leaves out the hyperfine field of that order, which would split it."], "caution": "Some of these results are doubtful; see the notes after them.", "structure": {"cell": {"a": 5.976, "b": 9.617, "c": 16.419}, "sites": [["Hf", "8f", 0.25, 0.25, 0.25], ["Hf", "8g", 0.244, 0, 0], ["Ti", "8i", 0, 0, 0.1604], ["Ti", "16m", 0, 0.2509, 0.0813], ["Sn", "8i", 0, 0, 0.3315]], "relaxed_in": "r²SCAN", "starting_structure": "a calculated one from the Alexandria database"}, "values": {"sites": {"Hf1": {"Vzz_1e21_V_per_m2": 15.1, "asymmetry": 0.38, "isotope": "177Hf", "quadrupole_coupling_size_MHz": 1230, "highest_NQR_line_MHz": 260}, "Hf2": {"Vzz_1e21_V_per_m2": 15.2, "asymmetry": 0.41, "isotope": "177Hf", "quadrupole_coupling_size_MHz": 1235, "highest_NQR_line_MHz": 260}, "Ti1": {"Vzz_1e21_V_per_m2": 5.01, "asymmetry": 0.1, "Vzz_axis": "along a (towards a neighbouring Sn)", "isotope": "49Ti", "quadrupole_coupling_size_MHz": 29.9, "highest_NQR_line_MHz": 6.41}, "Ti2": {"Vzz_1e21_V_per_m2": -1.86, "asymmetry": 0.41, "Vzz_axis": "at 79° to its shortest bond (to Ti)", "isotope": "49Ti", "quadrupole_coupling_size_MHz": 11.1, "highest_NQR_line_MHz": 2.34}, "Sn": {"Vzz_1e21_V_per_m2": 10.1, "asymmetry": 0.13}}}, "ground_state": {"method": "r²SCAN", "program": "dft", "energy_above_hull_meV_per_atom": 62, "magnetic_order": "antiferromagnetic", "kind_of_order_is_decided_in_this_method": false}, "notes_on_the_results": {"notes": ["At Hf1, Hf2 and Sn, a coarser mesh of k-points may change the gradient by up to a quarter, or by 0.04 × 10²¹ V/m² where it is small.", "The remaining notes are on the crystal's structure and ground state.", "The magnetic order is undecided, since the lowest states are too close to rank with confidence. Only some starts reach its moments, and DFT often gives such a metal moments that the real one lacks, so this one's may not be real."]}, "run_times": {"this_property": ["r²SCAN single point with electric field gradients, 2 runs (12 atoms, spin-polarised): 4.3 min (384 k-points) and 6.4 min (864 k-points) on 16 vCPUs (Intel Xeon)."]}}